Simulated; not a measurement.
{"formula": "MnSnO3", "space_group": "R-3c", "property": "Mössbauer parameters", "of": {"nucleus": "119Sn"}, "method": {"name": "r²SCAN", "program": "dft", "known_error": "In our tests its isomer shifts missed 27 measured ones by 0.12 mm/s on average, and its splittings were typically a quarter off, and too large for tin(II)."}, "notes": ["The parameters are for atoms at rest. Velocities are for the γ ray of 23.87 keV. They are calculated without the U, on the structure and in the magnetic order that r²SCAN+U gave. The splitting has the sign of eQVzz, for the excited level's tabulated quadrupole moment Q of −132 mb (Stone, IAEA, INDC(NDS)-0833, 2021).", "The hyperfine field rests on the calculated magnetic order, leaves out its orbital and dipolar parts, and isn't given as a value. At Sb in Pd₂MnSb it was 15% too large (Phys. Rev. C 13, OSTI 7362589).", "The isomer shift is against CaSnO₃ or SnO₂, from the density at the nucleus by a straight line that is fitted to the measured shifts of 27 sites. How well it ranks similar crystals hasn't been tested.", "Spin–orbit coupling is left out, which can move the gradients at and beside Sn. In our tests it moved some heavy elements' by next to nothing, and Bi's in Bi₂Se₃ by over half.", "The gradients are those of the magnetic state, whose order, uneven filling of the orbitals or slight distortion can give a site a gradient or an asymmetry that the structure's symmetry forbids.", "The remaining notes are on the crystal's structure and ground state.", "In our tests on oxides of divalent Mn or Ni, the gap in r²SCAN with a U was mostly too narrow, by up to 1.8 eV.", "r²SCAN+U can choose the wrong magnetic order, or give one to a crystal that really has none."], "caution": "The crystal's structure or ground state is in some doubt; see the notes after the results.", "values": {"sites": {"Sn": {"isomer_shift_mm_per_s": 0.07, "quadrupole_splitting_mm_per_s": -0.07, "Vzz_1e21_V_per_m2": 0.81, "asymmetry": 0, "Vzz_axis": "along c", "contact_hyperfine_field_T": null}}}, "structure": {"cell": {"a": 5.443, "c": 13.819}, "sites": [["Mn", "6a", 0, 0, 0.25], ["Sn", "6b", 0, 0, 0], ["O", "18e", 0.3757, 0, 0.25]], "relaxed_in": "r²SCAN+U (U = 1.7 eV on Mn)", "starting_structure": "a calculated one from the Open Quantum Materials Database"}, "ground_state": {"method": "r²SCAN+U", "program": "dft", "energy_above_hull_meV_per_atom": 51, "magnetic_order": "antiferromagnetic"}, "notes_on_the_results": {"notes": ["At Sn the calculation gives a contact hyperfine field of size 0.0 to 27.1 T.", "By Löwdin's projections, Sn's valence shell holds 0.83 s and 1.54 p electrons, of which the p orbital along the axis of Vzz holds 0.52 electrons, and the two across it 0.51 each on average. These counts move charge from anions to cations, so they compare only between sites with like neighbours, and to about 0.03 electron. In our tests an imbalance of under 0.2 electron followed the gradient poorly. In a few test crystals an s electron was worth about +3.6 mm/s of shift, and a p electron −0.4.", "The remaining notes are on the crystal's structure and ground state.", "Another structure of this formula, a measured one (COD 1004021) in space group R-3, lies 49 meV per atom below the crystal."]}, "run_times": {"this_property": ["r²SCAN single point (20 atoms, 49 k-points, spin-polarised): 10 s on 4 vCPUs (Intel Xeon).", "r²SCAN single point (20 atoms, 196 k-points, spin-polarised): 12 s on 16 vCPUs (Intel Xeon).", "r²SCAN single point with electric field gradients (20 atoms, 196 k-points, spin-polarised): 9 s on 16 vCPUs (AMD EPYC).", "r²SCAN single point (20 atoms, 196 k-points, spin-polarised): 27 s on 16 vCPUs (Intel Xeon).", "Together these used 13 vCPU-minutes."]}}